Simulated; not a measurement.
{"material": "amorphous SiO₂/largely crystalline HfO₂ with an oxide layer of 75% La and 25% P", "family": "dipole layers between amorphous silica and largely crystalline hafnia", "design": {"dopant": "La", "codopant": "P", "share": 25}, "added_cations_1e14_per_cm2": {"La": 5.44, "P": 1.81}, "method": "Learned potentials made this structure. NEP89 quenched the two films, and PET-MAD relaxed them, and then, with every mass set to 25 u, melted the middle of the stack at 5000 K, held it at 3200 K for 4.5 ps, cooled it to 1400 K in 9 ps and then to 100 K, and relaxed it. r²SCAN at 500 eV (PAW, Γ point, dipole correction) then relaxed it for up to 12 steps, towards 0.12 eV/Å. Atoms tagged 0 stayed where the potentials put them, and those tagged 2 moved as one body. The undoped stacks' and crystalline oxides' values were calculated beforehand in the DFT code, with the same PAW files. A threshold shift is the vacuum step of a blank, which is the same stack with a layer of HfO₂, less this stack's. In trials with P alone, no chain of bonds joined the silica to the hafnia in 3 of 16 cells. The shift of such a cell is that of two separate faces with the oxide between them, and not of a bonded gate stack.", "check_against_measurements": "This method missed its check: for six elements, differences between mean shifts were 0.32 V off, where 0.25 was allowed and predicting no change gives 0.44. That supports a large change's direction, and not its size. The other quantities are unchecked. No measured shift was compared for P.", "limits": "There is no silicon channel, gate metal or fixed charge, and the layer was put at the interface by hand. The potentials have no explicit long-range electrostatics. PET-MAD's energies favour large dipoles more than r²SCAN's do, so it probably exaggerates differences between layers. The slab's free faces can set its gap. The melt's height is fixed by an assumed volume for each oxide, which the added thickness mostly repeats.", "note": "This is one small glass. Its step scatters from glass to glass by 0.6 to 1.2 V, depending on the layer, so only the mean of many is a prediction. A state's shares are as the DFT code divides it among the atoms, and another division would give other shares.", "zero_of_the_shifts": "The blank only adds HfO₂ to HfO₂, which should shift nothing, yet its vacuum step lies 0.26 ± 0.05 V from that of the stack with no layer, for an unknown cause. So the zero of these shifts is unsure by about that much, and those from the blank were mostly more negative than the measured ones.", "threshold_shift_of_all_cells_V": {"mean": -0.515, "standard_error": 0.074, "cells": 128, "mean_from_the_stack_with_no_layer": -0.25}, "r2SCAN": {"vacuum_step_hafnia_less_silica_eV": -0.618, "slab_gap_eV": 4.216, "highest_filled_state_shares": {"Si": 0.01, "O": 0.94, "Hf": 0.03, "La": 0.01, "P": 0.0}, "lowest_empty_state_shares": {"Si": 0.0, "O": 0.41, "Hf": 0.51, "La": 0.07, "P": 0.0}, "threshold_shift_V": -1.009, "largest_force_left_eV_per_angstrom": 0.109, "dopants": {"La": {"effective_coordination_number": 5.38, "oxygen_bond_angstrom": 2.425, "share_of_its_oxygens_on_Si": 0.37, "share_of_its_oxygens_on_Hf": 0.56}, "P": {"effective_coordination_number": 3.98, "oxygen_bond_angstrom": 1.54, "share_of_its_oxygens_on_Si": 0.0, "share_of_its_oxygens_on_Hf": 0.75}}, "Si_O_Si_bridges": 44, "oxygens_on_one_Si": 8, "O_O_bonds": 0}, "structure_from_the_learned_potentials": {"cell_angstrom": [10.5, 10.5, 30.0], "elements": "Si Si O O Si O O Si O Si Si Si O O O O Si Si O O O O Si O O O O O Si O Si O O O O O Si O Si O Si O O O O O O O O O Si O Si Si Si Si O Si O O O O O Si Si O O O O O O Si O O O O O O Hf O O O O O Hf O O Hf O Hf O O Hf O O O Hf Hf O Hf Hf O O Hf O O O O Hf Hf O Hf Hf Hf O O O O Hf O O O O O O O Hf O Hf Hf O O Hf O O O O Hf Hf Hf O Hf O O O La La O O O La O La O O O O O O O La P O La P O", "tags": "1001111011100101110100101010010110101001110001111110100011100001001110101122122121122222211111211212222112122221212111122211111121222121212111221111111111111111111111", "positions_angstrom": [[4.83, 5.31, 13.619], [10.06, 7.42, 6.446], [2.42, 7.739, 7.584], [3.715, 8.563, 10.077], [7.384, 1.404, 14.402], [0.57, 3.498, 9.532], [6.703, 5.933, 10.277], [6.4, 3.985, 6.992], [5.517, 10.334, 10.643], [3.556, 3.512, 11.647], [8.276, 2.395, 11.612], [7.18, 6.887, 6.14], [9.618, 8.591, 7.498], [4.416, 6.848, 13.904], [2.889, 2.609, 8.508], [0.669, 9.798, 10.333], [0.575, 3.557, 11.139], [7.714, 4.806, 9.675], [6.654, 5.325, 6.05], [0.363, 2.842, 17.558], [2.307, 5.9, 5.789], [6.117, 7.909, 5.409], [6.955, 6.332, 11.851], [0.992, 3.598, 6.983], [4.113, 4.037, 10.202], [8.722, 7.001, 5.58], [10.196, 7.62, 11.014], [6.251, 1.048, 8.556], [8.091, 9.01, 7.863], [6.197, 5.248, 12.778], [3.432, 8.661, 8.435], [2.815, 0.551, 10.652], [8.176, 10.496, 14.421], [0.709, 1.144, 8.43], [0.427, 5.113, 11.678], [4.889, 4.062, 7.562], [9.728, 6.114, 11.138], [2.571, 5.163, 8.263], [4.986, 8.916, 6.034], [1.93, 8.143, 12.236], [1.681, 0.202, 9.461], [10.376, 9.515, 12.954], [0.806, 8.001, 5.542], [0.138, 6.085, 7.207], [6.625, 2.439, 6.411], [7.827, 1.048, 10.847], [7.646, 3.583, 10.733], [8.531, 6.045, 12.215], [9.892, 2.611, 11.689], [9.191, 5.495, 9.739], [3.989, 9.944, 10.984], [2.778, 10.134, 8.427], [0.596, 8.822, 11.658], [1.266, 2.675, 8.317], [3.678, 4.028, 8.629], [6.469, 0.862, 6.932], [6.595, 7.84, 12.219], [4.314, 1.1, 13.393], [4.82, 4.295, 14.829], [7.447, 4.266, 8.192], [7.717, 10.283, 6.875], [4.834, 8.659, 7.64], [3.55, 8.438, 5.348], [6.842, 0.243, 9.851], [1.484, 5.181, 7.037], [7.299, 7.582, 7.625], [2.005, 3.044, 11.649], [7.744, 9.484, 9.361], [7.78, 2.375, 13.151], [5.354, 0.035, 6.007], [4.119, 10.08, 12.656], [2.321, 7.546, 5.97], [7.311, 6.111, 19.26], [2.082, 5.681, 18.801], [3.568, 4.369, 24.601], [6.013, 7.863, 24.649], [7.971, 0.816, 20.995], [6.333, 6.112, 22.837], [7.45, 0.864, 23.117], [0.492, 5.404, 15.843], [3.612, 6.108, 22.641], [9.258, 10.383, 18.812], [4.681, 4.742, 20.234], [8.867, 9.611, 22.64], [7.45, 4.363, 23.123], [8.821, 7.864, 24.598], [3.567, 0.864, 24.592], [2.201, 7.861, 23.119], [6.008, 0.859, 24.642], [0.354, 0.878, 18.231], [0.217, 1.956, 19.988], [10.156, 4.331, 20.741], [8.97, 9.443, 20.552], [5.808, 3.637, 17.543], [8.814, 0.866, 24.593], [2.781, 8.052, 17.843], [0.929, 6.63, 17.247], [10.115, 6.111, 24.226], [9.962, 7.736, 20.386], [2.202, 4.363, 23.123], [4.866, 9.609, 24.22], [6.332, 2.614, 22.835], [1.087, 9.612, 22.839], [1.006, 3.93, 19.259], [3.009, 6.241, 16.255], [6.012, 4.358, 24.652], [5.6, 2.311, 19.892], [8.86, 2.617, 22.641], [4.864, 6.11, 24.228], [2.198, 0.863, 23.121], [3.611, 2.619, 22.642], [9.074, 5.972, 20.332], [7.453, 7.861, 23.122], [8.902, 2.583, 20.578], [1.082, 6.111, 22.832], [1.987, 10.336, 18.682], [4.598, 7.591, 20.372], [7.392, 8.284, 20.769], [3.765, 2.691, 20.512], [8.819, 4.369, 24.598], [3.614, 9.609, 22.636], [1.081, 2.612, 22.831], [2.752, 2.894, 18.821], [8.116, 3.004, 18.75], [2.314, 4.272, 21.02], [4.444, 1.192, 16.978], [9.999, 9.479, 14.889], [2.963, 0.836, 20.952], [10.114, 9.611, 24.228], [3.201, 6.146, 20.478], [0.763, 7.859, 24.648], [0.757, 0.863, 24.65], [4.863, 2.612, 24.228], [5.116, 9.712, 19.101], [0.762, 4.359, 24.649], [7.642, 4.271, 21.025], [3.57, 7.862, 24.591], [3.318, 9.518, 20.142], [10.112, 2.612, 24.226], [6.366, 4.245, 19.319], [3.216, 1.286, 14.52], [6.128, 7.891, 19.197], [6.337, 9.61, 22.829], [8.86, 6.114, 22.64], [4.435, 8.406, 16.042], [6.408, 1.17, 17.97], [3.801, 3.413, 16.587], [7.276, 8.403, 17.453], [0.347, 0.251, 16.212], [8.409, 8.128, 15.23], [1.992, 6.611, 13.869], [10.097, 5.421, 18.467], [6.093, 8.714, 14.126], [5.816, 0.853, 14.083], [2.239, 7.941, 20.96], [4.429, 2.296, 12.283], [1.061, 8.194, 15.353], [4.958, 6.703, 17.826], [7.588, 2.139, 15.813], [3.569, 4.816, 12.625], [9.025, 4.0, 16.632], [8.315, 7.542, 16.685], [9.705, 7.813, 17.296], [2.833, 10.233, 16.324], [3.854, 7.316, 16.979], [7.923, 6.093, 16.541]]}, "structure_after_r2SCAN": {"cell_angstrom": [10.5, 10.5, 30.0], "elements": "Si Si O O Si O O Si O Si Si Si O O O O Si Si O O O O Si O O O O O Si O Si O O O O O Si O Si O Si O O O O O O O O O Si O Si Si Si Si O Si O O O O O Si Si O O O O O O Si O O O O O O Hf O O O O O Hf O O Hf O Hf O O Hf O O O Hf Hf O Hf Hf O O Hf O O O O Hf Hf O Hf Hf Hf O O O O Hf O O O O O O O Hf O Hf Hf O O Hf O O O O Hf Hf Hf O Hf O O O La La O O O La O La O O O O O O O La P O La P O", "tags": "1001111011100101110100101010010110101001110001111110100011100001001110101122122121122222211111211212222112122221212111122211111121222121212111221111111111111111111111", "positions_angstrom": [[4.693, 5.334, 13.518], [10.06, 7.42, 6.446], [2.42, 7.739, 7.584], [3.653, 8.522, 10.072], [7.13, 1.424, 14.328], [0.514, 3.493, 9.506], [6.64, 5.958, 10.203], [6.4, 3.985, 6.992], [5.415, 10.31, 10.585], [3.457, 3.521, 11.592], [8.167, 2.395, 11.607], [7.18, 6.887, 6.14], [9.618, 8.591, 7.498], [4.245, 6.859, 13.775], [2.889, 2.609, 8.508], [0.564, 9.764, 10.212], [0.476, 3.52, 11.116], [7.665, 4.818, 9.671], [6.654, 5.325, 6.05], [-0.147, 2.916, 17.29], [2.307, 5.9, 5.789], [6.117, 7.909, 5.409], [6.832, 6.391, 11.78], [0.992, 3.598, 6.983], [4.09, 4.064, 10.19], [8.722, 7.001, 5.58], [10.232, 7.561, 11.037], [6.251, 1.048, 8.556], [8.091, 9.01, 7.863], [6.056, 5.286, 12.666], [3.432, 8.661, 8.435], [2.71, 0.518, 10.645], [7.886, 10.511, 14.265], [0.709, 1.144, 8.43], [0.304, 5.062, 11.696], [4.889, 4.062, 7.562], [9.645, 6.102, 11.138], [2.571, 5.163, 8.263], [4.986, 8.916, 6.034], [1.859, 8.375, 12.247], [1.632, 0.171, 9.428], [10.132, 9.606, 12.785], [0.806, 8.001, 5.542], [0.138, 6.085, 7.207], [6.625, 2.439, 6.411], [7.716, 1.034, 10.877], [7.578, 3.593, 10.717], [8.41, 6.101, 12.169], [9.792, 2.576, 11.669], [9.142, 5.5, 9.727], [3.894, 9.917, 10.966], [2.778, 10.134, 8.427], [0.487, 8.896, 11.602], [1.266, 2.675, 8.317], [3.678, 4.028, 8.629], [6.469, 0.862, 6.932], [6.443, 7.89, 12.12], [4.11, 1.158, 13.315], [4.721, 4.309, 14.706], [7.447, 4.266, 8.192], [7.717, 10.283, 6.875], [4.834, 8.659, 7.64], [3.55, 8.438, 5.348], [6.776, 0.213, 9.858], [1.484, 5.181, 7.037], [7.299, 7.582, 7.625], [1.92, 3.013, 11.586], [7.715, 9.48, 9.356], [7.621, 2.425, 13.13], [5.354, 0.035, 6.007], [4.01, 10.111, 12.618], [2.321, 7.546, 5.97], [6.803, 6.276, 19.011], [1.572, 5.795, 18.524], [3.012, 4.524, 24.317], [5.458, 8.018, 24.365], [7.435, 0.969, 20.697], [5.777, 6.266, 22.553], [6.894, 1.018, 22.832], [0.078, 5.452, 15.581], [3.056, 6.263, 22.356], [8.696, 10.511, 18.503], [4.144, 4.885, 19.947], [8.311, 9.766, 22.356], [6.895, 4.517, 22.839], [8.265, 8.018, 24.313], [3.011, 1.019, 24.308], [1.646, 8.015, 22.834], [5.453, 1.014, 24.358], [-0.166, 0.971, 17.965], [-0.299, 2.059, 19.714], [9.654, 4.46, 20.472], [8.455, 9.597, 20.281], [5.349, 3.719, 17.312], [8.259, 1.02, 24.309], [2.304, 8.102, 17.548], [0.456, 6.724, 16.951], [9.559, 6.266, 23.942], [9.416, 7.874, 20.142], [1.646, 4.517, 22.839], [4.311, 9.764, 23.936], [5.776, 2.768, 22.55], [0.531, 9.767, 22.554], [0.493, 4.046, 18.969], [2.612, 6.253, 15.989], [5.456, 4.513, 24.368], [5.096, 2.478, 19.679], [8.305, 2.771, 22.356], [4.308, 6.264, 23.944], [1.643, 1.018, 22.837], [3.056, 2.774, 22.358], [8.569, 6.096, 20.048], [6.897, 8.016, 22.838], [8.404, 2.732, 20.314], [0.527, 6.265, 22.547], [1.472, 10.422, 18.441], [4.098, 7.71, 20.096], [6.851, 8.494, 20.469], [3.243, 2.845, 20.236], [8.263, 4.524, 24.314], [3.059, 9.764, 22.352], [0.526, 2.766, 22.547], [2.26, 3.034, 18.528], [7.622, 3.168, 18.513], [1.777, 4.41, 20.736], [4.01, 1.27, 16.808], [9.657, 9.481, 14.695], [2.43, 0.99, 20.677], [9.558, 9.765, 23.943], [2.676, 6.279, 20.196], [0.208, 8.014, 24.364], [0.202, 1.018, 24.366], [4.308, 2.766, 23.943], [4.589, 9.84, 18.826], [0.206, 4.514, 24.364], [7.128, 4.427, 20.751], [3.015, 8.017, 24.307], [2.819, 9.662, 19.921], [9.557, 2.767, 23.941], [5.849, 4.405, 19.06], [2.922, 1.414, 14.324], [5.609, 8.036, 18.918], [5.782, 9.765, 22.545], [8.305, 6.268, 22.356], [3.939, 8.475, 15.762], [5.995, 1.282, 17.851], [3.392, 3.429, 16.292], [6.754, 8.519, 17.069], [-0.024, 0.286, 15.969], [8.05, 8.114, 14.94], [1.781, 6.644, 13.691], [9.591, 5.531, 18.186], [5.784, 8.748, 14.032], [5.56, 0.934, 14.07], [1.723, 8.088, 20.677], [4.348, 2.307, 12.18], [0.661, 8.158, 15.175], [4.507, 6.798, 17.559], [7.306, 2.105, 15.759], [3.411, 4.828, 12.552], [8.543, 4.107, 16.354], [7.845, 7.623, 16.419], [9.211, 7.914, 17.069], [2.429, 10.317, 16.169], [3.394, 7.376, 16.709], [7.422, 6.184, 16.309]]}, "run_times": ["melt and quench of 2 cells with the learned potential PET-MAD, 64 runs (166 atoms): 2,518 to 6,995 s each on 4 vCPUs (AMD EPYC, Intel Xeon).", "r²SCAN relaxation, 128 runs (166 atoms): 120 to 967 s each on 16 vCPUs (AMD EPYC, Intel Xeon).", "HSE06 single point, 4 runs (166 atoms): 465 to 1,938 s each on 16 vCPUs (AMD EPYC, Intel Xeon)."]}